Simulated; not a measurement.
{"material": "amorphous Si₇₁Al₂₃B₆ oxide", "family": "silicate glasses and oxynitrides", "design": {"base": "Si", "second": "B", "second_percent": 6, "third": "Al", "third_percent": 23, "fourth": null, "fourth_percent": 0, "nitrogen": 0}, "nominal_atomic_percent": {"Al": 8.06, "B": 2.1, "O": 64.97, "Si": 24.87}, "method": "One cell of this glass, which learned potentials quenched from the melt and DFT then relaxed. One cell's values scatter about the glass's. Springs kept the hot anions from pairing. So fast a quench leaves more disorder than a real glass has, and the composition may really crystallise or unmix. VASP then calculated the cells in r²SCAN+rVV10 at one k-point, without spin. A cell counts as relaxed if no force is over 0.15 eV/Å. A learned potential proposes how the ions follow a strain or a field, and directions in which it slides are pinned. That can leave one cell's modulus a fifth too high. The moduli are Voigt's averages, an upper bound. Neighbours are counted within 1.32 times the cation's usual distance to its three nearest anions, and their means are over the cations. The mean bond length averages each kind of bond's median. The formation energy is from the elements' crystals and molecules, whose runs had their own cutoff and k-meshes, with no correction. The electrons' responses are plain r²SCAN's. The spectrum is of independent electrons on a finer mesh, with the empty bands raised by HSE06's shift. Tauc's line is fitted where α is 30,000 to 200,000 per cm, and no gap is given where it ends well below the cells' lowest transitions. The index is at 633 nm, from ε∞ in a finite field, with that spectrum's dispersion.", "check_against_measurements": {"summary": "Against measurements on dense films and bulk glasses of oxides and oxynitrides, this method's mean error, and its root-mean-square error in a change, were: density 1% low and 5% (45 cases); Young's modulus 18% low and 21% (29 cases); index 1% high and 3% (34 cases); dielectric constant κ 3% low and 37% (76 cases); Tauc gap 13% low and 23% (31 cases, and 1 with no value). Over amorphous materials of all sorts, they were 1% high and 2% for 50 bond lengths, and 1% high and 13% for 53 coordination numbers. No formation energy or thermal conductivity was compared.", "properties": {"density": {"bar": "met", "least_change_taken_as_resolved": "12%"}, "Young's modulus": {"bar": "missed, with an error in a change of 21% (23% among films), against a bar of 11% and 64% for predicting no change", "least_change_taken_as_resolved": "26%"}, "refractive index": {"bar": "missed, with an error in a change of 4.1% among films, against a bar of 3.5% and 19% for predicting no change", "least_change_taken_as_resolved": "7%"}, "dielectric constant κ": {"bar": "missed, with an error in a change of 37% (45% among films), against a bar of 15% and 90% for predicting no change", "least_change_taken_as_resolved": "57%"}, "Tauc gap": {"bar": "missed, with an error in a change of 23%, against a bar of 9% and 39% for predicting no change", "least_change_taken_as_resolved": "26%"}, "mean bond length": {"bar": "missed, with an error in a change of 2.7% among films, against a bar of 2% and 22% for predicting no change", "least_change_taken_as_resolved": "4%"}, "mean coordination number": {"bar": "missed, with an error in a change of 13% (15% among films), against a bar of 10% and 69% for predicting no change", "least_change_taken_as_resolved": "17%"}}}, "atoms_in_the_cell": {"Al": 8, "B": 2, "O": 65, "Si": 25}, "density_g_per_cm3": 2.356, "youngs_modulus_gpa": 75.063, "mean_coordination": 3.971, "mean_bond_length_angstrom": 1.64, "formation_energy_ev_per_atom": -2.968, "static_dielectric_constant": 4.499, "refractive_index": 1.502, "tauc_gap_ev": 6.897, "bulk_modulus_gpa": 37.996, "shear_modulus_gpa": 32.058, "electronic_dielectric_constant": 2.231, "hse06_gap_between_levels_at_gamma_ev": 6.257, "failures": [], "structure_from_the_learned_potential": {"cubic_cell_side_angstrom": 11.238, "positions_angstrom": {"Al": [[0.939, 10.074, 8.228], [8.192, 7.785, 2.472], [6.799, 0.981, 4.197], [4.57, 9.937, 4.562], [4.905, 1.529, 6.606], [2.304, 9.246, 3.237], [8.355, 8.924, 10.669], [4.154, 7.88, 1.799]], "B": [[1.124, 3.113, 8.711], [2.39, 9.533, 5.742]], "O": [[8.017, 9.194, 1.311], [9.541, 7.683, 10.725], [6.678, 1.582, 5.917], [5.492, 5.142, 7.721], [11.048, 6.043, 8.767], [9.537, 7.11, 7.003], [5.422, 0.063, 4.255], [10.694, 4.546, 5.34], [5.227, 10.664, 10.615], [8.891, 10.467, 10.131], [4.091, 8.963, 3.177], [10.019, 10.695, 5.183], [1.583, 10.49, 2.32], [1.502, 6.426, 10.863], [8.484, 6.109, 4.936], [8.014, 10.787, 3.589], [2.008, 8.34, 5.105], [2.504, 5.997, 4.41], [5.425, 5.763, 4.99], [8.368, 3.499, 5.536], [2.305, 1.656, 3.088], [10.439, 5.205, 11.125], [9.426, 8.609, 3.428], [1.465, 1.859, 9.086], [2.756, 10.419, 4.793], [6.738, 7.082, 6.74], [0.739, 3.433, 7.427], [3.743, 6.72, 6.64], [6.357, 11.128, 1.691], [7.968, 1.733, 10.314], [3.693, 3.828, 3.363], [1.017, 6.528, 6.593], [6.805, 8.571, 10.021], [11.005, 1.898, 5.441], [8.144, 8.841, 5.595], [6.545, 4.724, 2.901], [2.51, 9.674, 7.131], [0.195, 8.565, 8.041], [11.105, 7.035, 1.582], [4.899, 2.658, 7.905], [8.943, 0.461, 1.19], [5.603, 1.919, 0.278], [7.297, 2.222, 3.167], [2.006, 5.347, 1.929], [4.631, 0.036, 7.421], [7.693, 3.519, 0.925], [7.444, 3.252, 7.866], [0.171, 0.038, 7.284], [8.594, 6.401, 1.557], [1.763, 3.439, 4.974], [4.49, 8.941, 8.812], [3.827, 0.312, 1.438], [4.762, 9.069, 6.061], [3.904, 2.015, 5.297], [6.597, 7.447, 3.153], [1.179, 4.062, 9.698], [9.078, 4.191, 3.186], [2.317, 7.876, 1.898], [6.242, 3.848, 9.969], [9.033, 1.265, 6.934], [4.419, 6.229, 2.6], [4.643, 8.228, 0.225], [1.569, 1.232, 0.525], [1.275, 10.652, 9.809], [10.577, 1.241, 10.451]], "Si": [[5.901, 6.039, 3.477], [9.112, 0.667, 10.774], [5.215, 0.406, 0.654], [5.313, 9.073, 10.243], [3.091, 5.272, 3.104], [2.361, 6.8, 5.783], [9.851, 6.559, 0.588], [7.934, 2.404, 6.617], [7.684, 3.635, 2.527], [10.39, 0.643, 6.255], [1.382, 6.686, 1.224], [5.347, 6.229, 6.552], [5.963, 3.73, 8.376], [6.893, 2.757, 10.981], [0.929, 0.907, 10.305], [8.219, 7.276, 6.094], [0.437, 5.425, 10.087], [4.261, 9.75, 7.442], [2.94, 2.624, 4.212], [7.884, 10.726, 1.889], [11.058, 7.107, 7.588], [0.427, 3.322, 5.839], [8.983, 9.692, 4.5], [2.283, 0.623, 1.839], [9.193, 4.626, 4.743]]}}, "structure_relaxed_by_dft": {"cubic_cell_side_angstrom": 11.174, "positions_angstrom": {"Al": [[0.958, 9.972, 8.231], [8.15, 7.749, 2.458], [6.775, 0.986, 4.182], [4.536, 9.891, 4.522], [4.9, 1.515, 6.607], [2.251, 9.18, 3.213], [8.333, 8.857, 10.588], [4.123, 7.842, 1.783]], "B": [[1.182, 3.08, 8.667], [2.339, 9.503, 5.707]], "O": [[8.011, 9.144, 1.285], [9.51, 7.607, 10.641], [6.655, 1.564, 5.911], [5.385, 5.126, 7.684], [10.939, 5.904, 8.69], [9.441, 7.117, 7.004], [5.398, 0.07, 4.202], [10.644, 4.525, 5.338], [5.22, 10.602, 10.503], [8.843, 10.404, 10.037], [4.042, 8.918, 3.155], [9.949, 10.643, 5.18], [1.532, 10.431, 2.305], [1.454, 6.404, 10.77], [8.424, 6.087, 4.928], [7.981, 10.74, 3.551], [1.93, 8.322, 5.051], [2.457, 5.987, 4.343], [5.365, 5.745, 4.965], [8.323, 3.473, 5.488], [2.327, 1.637, 3.083], [10.364, 5.115, 11.074], [9.391, 8.552, 3.423], [1.531, 1.817, 9.017], [2.738, 10.384, 4.773], [6.66, 7.056, 6.729], [0.799, 3.423, 7.392], [3.658, 6.705, 6.592], [6.326, 11.056, 1.645], [7.911, 1.736, 10.212], [3.708, 3.808, 3.339], [0.945, 6.495, 6.522], [6.787, 8.488, 9.943], [10.983, 1.874, 5.442], [8.045, 8.813, 5.555], [6.518, 4.702, 2.897], [2.485, 9.604, 7.097], [0.228, 8.455, 8.099], [11.015, 6.951, 1.596], [4.901, 2.617, 7.926], [8.907, 0.487, 1.148], [5.565, 1.924, 0.267], [7.289, 2.208, 3.147], [1.994, 5.286, 1.876], [4.611, 0.016, 7.388], [7.683, 3.503, 0.914], [7.409, 3.311, 7.822], [0.17, 11.155, 7.281], [8.502, 6.357, 1.533], [1.775, 3.445, 4.928], [4.459, 8.84, 8.747], [3.788, 0.277, 1.389], [4.729, 8.997, 6.004], [3.91, 2.021, 5.303], [6.557, 7.433, 3.149], [1.214, 4.006, 9.676], [9.064, 4.192, 3.163], [2.289, 7.823, 1.876], [6.213, 3.893, 9.94], [9.008, 1.291, 6.952], [4.394, 6.198, 2.57], [4.619, 8.183, 0.217], [1.54, 1.269, 0.536], [1.304, 10.566, 9.804], [10.529, 1.249, 10.323]], "Si": [[5.862, 6.017, 3.459], [9.068, 0.677, 10.666], [5.18, 0.4, 0.616], [5.297, 9.001, 10.165], [3.07, 5.234, 3.062], [2.286, 6.774, 5.721], [9.776, 6.482, 0.581], [7.898, 2.413, 6.604], [7.67, 3.627, 2.514], [10.343, 0.635, 6.262], [1.356, 6.636, 1.203], [5.262, 6.222, 6.521], [5.921, 3.75, 8.354], [6.858, 2.764, 10.913], [0.95, 0.901, 10.244], [8.134, 7.257, 6.078], [0.42, 5.348, 10.027], [4.233, 9.669, 7.394], [2.958, 2.61, 4.196], [7.856, 10.681, 1.852], [10.96, 7.038, 7.575], [0.458, 3.311, 5.818], [8.923, 9.645, 4.477], [2.258, 0.618, 1.827], [9.154, 4.617, 4.725]]}}, "run_times": ["melt and quench on the learned potential PET-MAD-S 1.6 (with VASP's single points, to correct its pressure), 6 runs (97 to 100 atoms): 5,234 to 7,114 s each on 4 vCPUs (AMD EPYC).", "r²SCAN+rVV10 relaxation in VASP, 6 runs (97 to 100 atoms): 274 to 478 s each on 16 vCPUs (AMD EPYC, Intel Xeon).", "r²SCAN response to a field in VASP, 4 runs (100 atoms): 696 to 1,633 s each on 16 vCPUs (AMD EPYC, Intel Xeon).", "r²SCAN response to a field in VASP (again, by damped steps, as the Born charges had missed their sum rule), 2 runs (100 atoms): 873 to 2,419 s each on 16 vCPUs (Intel Xeon).", "r²SCAN+rVV10 force constants in VASP, 4 runs (100 atoms): 382 to 654 s each on 16 vCPUs (AMD EPYC, Intel Xeon).", "r²SCAN+rVV10 elastic constants in VASP, 6 runs (97 to 100 atoms): 630 to 1,080 s each on 16 vCPUs (AMD EPYC, Intel Xeon).", "HSE06 levels in VASP, 4 runs (100 atoms): 134 to 160 s each on 16 vCPUs (AMD EPYC, Intel Xeon).", "r²SCAN optical spectrum in VASP, 4 runs (100 atoms): 368 to 697 s each on 16 vCPUs (AMD EPYC, Intel Xeon).", "r²SCAN response to a field in VASP (again, by damped steps, as the Born charges had missed their sum rule), with no result: 1,264 s on 16 vCPUs (Intel Xeon)."]}